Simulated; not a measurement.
{"formula": "FeCoB2", "space_group": "P2_1/m", "property": "relaxed structure and formation energy", "method": {"name": "r²SCAN", "program": "dft", "known_error": "On magnetic metals in our tests, it missed measured formation enthalpies by 0.08 eV per atom and volumes by 2% on average. Its competing phases and elements may have used any of our builds. Put on one zero, their energies agreed within 0.13 meV per atom in nine of ten, but about one magnetic run in fifty ended in another state."}, "notes": ["A learned potential took the relaxation's first steps, and DFT finished it. No distortion of lower symmetry was looked for, except any that an order of spins or orbitals brings, so the crystal may be unstable against one.", "The hull is built from a list of measured and predicted phases of these elements, in the same method. Most of those were relaxed by a learned potential and then loosely by DFT, which in a few left the potential's cell as it was.", "In our tests the cohesive energies of 22 transition metals missed by 0.4 eV per atom on average, and a compound carries its elements' errors in proportion.", "The states at the Fermi level are averaged over about 0.1 eV.", "A label such as B1 counts that element's sites, in the structure's order.", "r²SCAN puts the magnetic metals Cr, Fe and Co too low in energy beside many of their compounds, so one that has been made can seem unstable, most of all where that element is among its competing phases. In our tests, the formation energies of CoSb, Co₂P, Zr₂Co, HfCo₂, FeGe, FeSi and Cr₃Si lay about 0.1 to 0.2 eV per atom above measured ones, but those of Pt's alloys with Cr or Fe (CrPt₃, FePt, FePt₃ and Fe₃Pt) lay about as far below.", "r²SCAN can give a metal moments that are too large, or that the real one lacks, and can choose the wrong order."], "structure": {"cell": {"a": 3.984, "b": 2.96, "c": 5.305, "beta": 91.11}, "sites": [["Fe", "2e", 0.1257, 0.25, 0.1751], ["Co", "2e", 0.374, 0.25, 0.6784], ["B", "2e", 0.6159, 0.25, 0.0363], ["B", "2e", 0.8781, 0.25, 0.5322]], "relaxed_in": "r²SCAN", "before_relaxation": {"source": "a calculated one from the Open Quantum Materials Database", "space_group": "P2_1/m", "cell": {"a": 3.957, "b": 3.007, "c": 5.275, "beta": 90.61}, "sites": [["Fe", "2e", 0.1235, 0.25, 0.1779], ["Co", "2e", 0.3777, 0.25, 0.678], ["B", "2e", 0.6179, 0.25, 0.0368], ["B", "2e", 0.8789, 0.25, 0.5315]]}}, "values": {"formation_energy_eV_per_atom": -0.237, "energy_above_hull_meV_per_atom": 39, "cohesive_energy_eV_per_atom": 5.68, "band_gap_eV": 0.0, "states_at_fermi_level_per_eV_per_atom": 0.46, "unenhanced_sommerfeld_coefficient_mJ_per_K2_per_mol_of_atoms": 1.07, "density_g_per_cm3": 7.24, "volume_Å3_per_atom": 7.82, "magnetic_order": "antiferromagnetic", "kind_of_order_is_decided_in_this_method": true, "net_moment_μB_per_formula_unit": 0.0, "dimensions_of_bonding": 3, "is_polar": false, "nearest_neighbours_Å": {"B–B": 1.78, "Co–B": 2.1, "Fe–B": 2.1}, "neighbours": {"Fe": "7 B (1 at 2.10, 2 at 2.13 and 4 at 2.15 Å), 2 Fe at 2.56 Å and 6 Co (2 at 2.59, 2 at 2.61 and 2 at 2.83 Å)", "Co": "7 B at 2.10 to 2.17 Å, 6 Fe (2 at 2.59, 2 at 2.61 and 2 at 2.83 Å) and 2 Co at 2.62 Å", "B1": "2 B at 1.78 Å (112° apart), 4 Fe (1 at 2.10, 2 at 2.13 and 1 at 2.15 Å) and 3 Co (1 at 2.11 and 2 at 2.12 Å)", "B2": "2 B at 1.81 Å (110° apart), 4 Co (2 at 2.10, 1 at 2.11 and 1 at 2.17 Å) and 3 Fe at 2.15 Å"}, "lowest_mixture_of_other_formulas": [{"formula": "CoB", "space_group": "Pnma", "share_of_atoms": 0.5, "formation_energy_eV_per_atom": -0.287, "structure_is_from": "the Materials Project"}, {"formula": "FeB", "space_group": "Cmcm", "share_of_atoms": 0.5, "formation_energy_eV_per_atom": -0.265, "structure_is_from": "the Materials Project"}], "energy_above_that_mixture_meV_per_atom": 39}, "notes_on_the_results": {"notes": ["The formation energy is relative to ferromagnetic bcc Fe, ferromagnetic fcc Co (lower in r²SCAN than its usual form) and α-rhombohedral B.", "Another structure of this formula, one from the Materials Project in space group Pmc2_1, lies 2 meV per atom above the crystal, which counts as a tie, and has nearly the same volume."]}, "run_times": {"relaxation_and_ground_state": ["The learned potential PET-OMat, first guess at the structure, which DFT may not use (8 atoms): 17 s on 4 vCPUs (AMD EPYC).", "r²SCAN single point, 16 runs (8 atoms): from 8 s (504 k-points, light settings) to 24 s (504 k-points, spin-polarised, light settings) on 4 vCPUs (AMD EPYC), summing to 4.1 min.", "r²SCAN single point, 24 runs (spin-polarised): from 7 s (16 atoms, 252 k-points, light settings) to 21 s (8 atoms, 1,456 k-points) on 16 vCPUs (AMD EPYC), summing to 4.7 min.", "r²SCAN relaxation, 5 runs (spin-polarised): from 18 s (8 atoms, 576 k-points, 9 steps) to 25 s (16 atoms, 336 k-points, 7 steps) on 16 vCPUs (AMD EPYC), summing to 1.8 min.", "r²SCAN single point, 3 runs (8 atoms, spin-polarised, light settings): from 40 s (480 k-points) to 53 s (486 k-points) on 4 vCPUs (AMD EPYC), summing to 2.2 min.", "r²SCAN single point with band energies (16 atoms, 728 k-points, bands at 476 k-points, spin-polarised): 34 s on 16 vCPUs (AMD EPYC).", "Together these used 2.3 vCPU-hours."]}}